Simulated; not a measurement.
{"formula": "Mg4TeSe3", "space_group": "R3m", "property": "piezoelectric response", "method": {"name": "r²SCAN+rVV10, from the Berry phases and stresses of strained cells, the Born charges and the vibrations at Γ, at 0 K, with the response to a field in r²SCAN", "program": "dft", "known_error": "In our tests of r²SCAN on three crystals like wurtzite, d₃₃ was 2 to 20% from the measured one, and a soft crystal's coefficients, or those whose electrons' and atoms' parts largely cancel, can be much further off."}, "notes": ["The coefficients are the independent ones of one domain, in Voigt's notation, with x along a and y in the plane of a and b. e is for a held strain, and d for a free crystal.", "The values leave out spin–orbit coupling.", "The remaining notes are on the crystal's structure and ground state.", "The gap in r²SCAN+rVV10 is typically 20 to 30% too narrow, by our tests.", "With spin–orbit coupling a gap in r²SCAN+rVV10 is usually too narrow, so it needn't be nearer the real one than the gap without."], "structure": {"cell": {"a": 4.278, "c": 42.023}, "sites": [["Mg", "3a", 0, 0, 0], ["Mg", "3a", 0, 0, 0.2403], ["Mg", "3a", 0, 0, 0.4936], ["Mg", "3a", 0, 0, 0.7467], ["Te", "3a", 0, 0, 0.3065], ["Se", "3a", 0, 0, 0.0611], ["Se", "3a", 0, 0, 0.5547], ["Se", "3a", 0, 0, 0.8078]], "relaxed_in": "r²SCAN+rVV10", "starting_structure": "a calculated one, made by putting other elements into a structure from the Materials Project or the Crystallography Open Database and relaxing it with the learned potential PET-OMat"}, "values": {"largest_longitudinal_e_C_per_m2": 0.27, "largest_longitudinal_d_pC_per_N": 5.4, "largest_shear_d_pC_per_N": 9.1, "size_of_hydrostatic_d_pC_per_N": 0.4, "largest_longitudinal_g_mV_m_per_N": 86.4, "largest_thickness_coupling_k2_percent": 1.5, "largest_shear_thickness_coupling_k2_percent": 3.1, "largest_clamped_film_e31f_C_per_m2": 0.22, "largest_harvesting_figure_GPa": 0.8, "e_C_per_m2": {"e15": -0.12, "e22": 0.17, "e31": -0.11, "e33": 0.27}, "d_pC_per_N": {"d15": -5.5, "d22": 3.5, "d31": -2.5, "d33": 5.4}, "elastic_constants_GPa": {"C11": 73.7, "C12": 35.7, "C13": 31.1, "C33": 79.5, "C44": 13.4, "C14": 6.7}}, "ground_state": {"method": "r²SCAN+rVV10", "program": "dft", "energy_above_hull_meV_per_atom": 37, "magnetic_order": "none"}, "notes_on_the_results": {"notes": ["The longitudinal e is largest in size along c, at +0.27 C/m². Of that, −0.48 comes from the electrons with the atoms held, and +0.75 from the atoms' shifts, to which the vibration at 264 cm⁻¹ (81% Mg and 14% Se, by kinetic energy) gives +0.66.", "A plate's most nearly longitudinal thickness vibration has a coupling k² of up to 1.5%, with the plate's normal along c. Along it, the static permittivity with the cell held is 6.9, and the stiffness against stretching is 79 GPa. A shear thickness vibration's k² is up to 3.1%, with the normal along (x, y, z) = (0.00, −0.58, 0.81). Its motion is along (x, y, z) = (0.00, 0.82, 0.57), with an e of 0.22 C/m² in size and a stiffness at zero field of 23.8 GPa. The static permittivity along that normal is 6.9.", "In a film that its substrate holds in the plane, the transverse coefficient e₃₁,f, which is the charge on its faces for a stretch in the plane, is up to 0.22 C/m² in size, with the film's normal along (x, y, z) = (0.00, −0.94, 0.33). With that normal, e₃₁,f is +0.22 C/m² for any stretch in the plane. Of the +0.22, −0.45 comes from the electrons with the atoms held, and +0.67 from the atoms' shifts, to which the vibration at 265 cm⁻¹ (83% Mg and 12% Te, by kinetic energy) gives +0.34. The harvesting figure e₃₁,f²/ε is up to 0.8 GPa, with the normal along (x, y, z) = (0.00, −0.94, 0.33), where the film's relative permittivity is 7.0.", "In size, the largest longitudinal d is 5.4 pC/N, along c. The largest voltage coefficient g of a plate with electrodes on its faces, which is d over the free crystal's permittivity, both along its normal, is 86.4 mV m/N, along c. The largest shear coefficient of any cut is 9.1 pC/N in size, with the field along (x, y, z) = (0.00, −0.57, 0.82), and the shear in a plane that contains the field. The hydrostatic coefficient, which is the polarisation that an equal pressure on all sides gives, is 0.4 pC/N in size. For a field along the polar axis, in whichever sense gives the larger result, the least of the three principal strain coefficients is −2.5 pC/N."]}, "run_times": {"this_property": ["r²SCAN+rVV10 finite-difference Γ-point phonons with their ground state (8 atoms, 100 k-points): 35 s on 16 vCPUs (AMD EPYC).", "r²SCAN DFPT permittivity and Born charges with their ground state (8 atoms, 100 k-points, further k-points of its own for the field's response): 15 s on 16 vCPUs (AMD EPYC).", "r²SCAN+rVV10 single point with Berry-phase polarisation, 5 runs (8 atoms, 6×6×6 k-mesh): 53 to 89 s each on 4 vCPUs (AMD EPYC), summing to 6.6 min.", "Together these used 40 vCPU-minutes."]}}